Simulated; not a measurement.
{"formula": "Sr3InO", "space_group": "C2/m", "property": "band gap", "method": {"name": "HSE06, without phonons or spin–orbit coupling, but for the values that name the coupling", "program": "dft", "known_error": "In our tests HSE06 closed several narrow gaps, of up to 0.3 eV, and an optical one of 0.75 eV. A zero can also be false where the real crystal has a lower symmetry."}, "notes": ["The calculation keeps the crystal's symmetry, so it could miss a gap that needs orbitals or charges to order, or atoms to pair."], "values": {"band_gap_eV": 0.0, "band_gap_with_spin_orbit_eV": 0.0}, "structure": {"cell": {"a": 15.119, "b": 3.956, "c": 12.287, "beta": 112.55}, "sites": [["Sr", "4i", 0.0481, 0, 0.3909], ["Sr", "4i", 0.1123, 0, 0.965], ["Sr", "4i", 0.3028, 0, 0.314], ["In", "4i", 0.4153, 0, 0.8193], ["O", "4i", 0.1059, 0, 0.6007]], "relaxed_in": "r²SCAN+rVV10", "starting_structure": "a calculated one from the Alexandria database"}, "ground_state": {"method": "r²SCAN+rVV10", "program": "dft", "energy_above_hull_meV_per_atom": 151, "band_gap_eV": 0.0, "magnetic_order": "none"}, "notes_on_the_results": {"notes": ["When HSE06 is made self-consistent with spin–orbit coupling, there is still no gap.", "The remaining notes are on the crystal's structure and ground state.", "The crystal lies 151 meV per atom above another structure of this formula, one from OQMD in space group Pm-3m."]}, "run_times": {"this_property": ["HSE06 single point with band energies (10 atoms, 54 k-points, bands at 13 k-points): 30 s on 16 vCPUs (AMD EPYC).", "r²SCAN+SOC single point with band energies (10 atoms, 120 k-points, with a search for the band edges over many further k-points): 35 s on 16 vCPUs (AMD EPYC).", "HSE06+SOC single point with band energies (10 atoms, 54 k-points, bands at 5 k-points): 84 s on 32 vCPUs (AMD EPYC).", "r²SCAN single point (10 atoms, 36 k-points): 7 s on 4 vCPUs (AMD EPYC).", "r²SCAN single point (10 atoms, 300 k-points): 9 s on 16 vCPUs (AMD EPYC).", "r²SCAN single point with band energies (10 atoms, 144 k-points, bands at 232 k-points): 11 s on 16 vCPUs (AMD EPYC).", "Together these used 68 vCPU-minutes."]}}